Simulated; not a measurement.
{"formula": "Sr2Hf7O16", "space_group": "R-3", "property": "refractive index and optical absorption", "method": {"name": "r²SCAN by independent particles, moved to HSE06's gap, without excitons, local fields, phonons or spin–orbit coupling", "program": "dft", "known_error": "In our tests on 54 crystals with direct gaps over 1.2 eV, it missed the refractive index measured below the gap by 3% on average, while Abbe numbers were about a quarter too high, and absorption near the edge was often only half the measured."}, "notes": ["The onsets share the error of HSE06's gap. In our tests on 19 crystals other than halides to which it gave over 6 eV, HSE06 missed the measured gap, mostly an edge of absorption, by 0.65 eV on average, and was usually too narrow.", "Coordinates of k are in the reciprocal axes of the conventional cell.", "The remaining notes are on the crystal's structure and ground state.", "The gap in r²SCAN is typically 20 to 30% too narrow, by our tests."], "values": {"refractive_index_at_long_wavelengths": 2.0, "electronic_permittivity": 4.01, "refractive_index_at_589_nm": 2.03, "refractive_index_at_589_nm_by_polarisation": {"across c": 2.02, "along c": 2.05}, "birefringence_at_long_wavelengths": 0.031, "birefringence_at_589_nm": 0.034, "abbe_number": 48, "onset_of_direct_absorption_at_1_per_μm_eV": 6.38, "onset_above_band_gap_eV": 0.24, "onset_of_direct_absorption_at_10_per_μm_eV": 6.56, "direct_absorption_at_589_nm_per_μm": 0, "efficiency_of_an_ideal_solar_cell_0.5_μm_thick_by_direct_absorption_percent": 0.0}, "structure": {"cell": {"a": 6.376, "c": 26.664}, "sites": [["Sr", "6c", 0, 0, 0.3337], ["Hf", "3a", 0, 0, 0], ["Hf", "18f", 0.0022, 0.3703, 0.8848], ["O", "6c", 0, 0, 0.2362], ["O", "6c", 0, 0, 0.4296], ["O", "18f", 0.0053, 0.2785, 0.9574], ["O", "18f", 0.0129, 0.2864, 0.1367]], "relaxed_in": "r²SCAN", "starting_structure": "a calculated one from the Materials Project"}, "ground_state": {"method": "r²SCAN", "program": "dft", "energy_above_hull_meV_per_atom": 4, "magnetic_order": "none"}, "notes_on_the_results": {"notes": ["Every transition is moved up by 1.06 eV, which makes the least direct gap 6.34 eV, as in HSE06. The band gap in HSE06 is 6.14 eV, and without phonons nothing is absorbed between the two.", "The transition across r²SCAN's least direct gap, at a point near k = (0.2, −0.18, 1.14), is forbidden or nearly so: its Kane energy 2|p|²/m is under 0.01 eV. The first transition at that point whose mean Kane energy is 1 eV or more lies 1.25 eV higher.", "The polarisations' onsets lie close together: their spread, from where one reaches 1 per μm to where all do, is 0.02 eV.", "Up to 13 eV, the mean ε₂, smoothed, has peaks of 5.7 at 9.8 eV and 5.8 at 10.9 eV."]}, "run_times": {"this_property": ["HSE06 single point with band energies (25 atoms, 25 k-points, bands at 4 k-points): 35 s on 16 vCPUs (AMD EPYC).", "r²SCAN single point with independent-particle optics, 2 runs (25 atoms, 81 k-points): 36 s (1 k-point for the optics, 90 empty bands) and 10 min (115 empty bands) on 4 vCPUs (AMD EPYC).", "Together these used 52 vCPU-minutes."]}}